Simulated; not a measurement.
{"series": "Core levels after adsorption of compounds of Mg on hydroxylated α-Al₂O₃(0001), with 15.3 bridging OH per nm²", "what_changes": "the ligands", "about": "These values are gathered from the members' own records, and the series may have further members that aren't given here. A pair of members is compared in the methods that have both. The methods disagree on it if two put it in opposite orders, each by more than any stated margin, and it's otherwise too close to tell if one is within that margin. Signs are counted likewise. A percentage is null where the mean size is within the margin. Agreement between methods doesn't show that they're right.", "quantities": [{"quantity": "Mg 2p3/2 binding energy from the clean face's vacuum level, in eV", "methods_and_checks": ["Plane-wave PAW DFT in VASP 6.6.1, as the difference of total energies with and without a core hole, corrected on a surface for the hole's periodic images. Each functional takes the same structure, which r²SCAN+rVV10 in our DFT code relaxed, mostly from a learned potential's proposal. Each element's binding energies are tied to one measured line, so the functionals' agreement on their size shows little, and it's their changes between members that test them. The runs have a frozen core, and on our test molecules r²SCAN's 2p shifts of Al, Si, P and S were on average 6 to 7% larger than all-electron PySCF's, by up to 0.6 eV, and some metals' were off by as large a share or more. A small shift whose initial- and final-state parts nearly cancel can be off by a larger one. A member with unlike atoms of an element gives the sort that its note names. Unless the quantity names an element, that atom can be of another element from one member to the next, as the one that binds comes first. Outside metals each face has its own zero, its vacuum level, so a change of binding energy between faces includes that of their potentials, and spectra wouldn't show it as it stands. Members can differ in their site and coverage, and their own records have the known errors."], "members": [{"member": "MgCp2", "note": "2p3/2 of Mg in MgCp2, bonded to 3 C, and to 3 O of the surface; its own record has a doubt; its sort is unchecked against measurements", "r²SCAN": 53.83, "HSE06": 53.9, "PBEsol": 53.64}, {"member": "Mg(EtCp)2", "note": "2p3/2 of Mg in Mg(EtCp)2, bonded to 2 C, and to 3 O of the surface; its own record has a doubt; its sort is unchecked against measurements", "r²SCAN": 54.45, "HSE06": 54.54, "PBEsol": 54.24}], "agreement": {"margin": 0.1, "all methods": {"on_each_member's_sign": {"agree": 2, "disagree": 0}, "on_each_pair's_order": {"agree": 1, "disagree": 0}}, "HSE06 against r²SCAN": {"on_each_member's_sign": {"agree": 2, "disagree": 0}, "on_each_pair's_order": {"agree": 1, "disagree": 0}, "mean_difference": 0.08, "mean_absolute_difference_as_percent_of_the_mean_size": 0.1, "mean_absolute_difference_in_changes_between_members_as_percent_of_their_mean_size": 3.2}, "PBEsol against r²SCAN": {"on_each_member's_sign": {"agree": 2, "disagree": 0}, "on_each_pair's_order": {"agree": 1, "disagree": 0}, "mean_difference": -0.2, "mean_absolute_difference_as_percent_of_the_mean_size": 0.4, "mean_absolute_difference_in_changes_between_members_as_percent_of_their_mean_size": 3.2}}}, {"quantity": "shift of the named atom's line from the free molecule's, in eV", "methods_and_checks": ["Plane-wave PAW DFT in VASP 6.6.1, as the difference of total energies with and without a core hole, corrected on a surface for the hole's periodic images. Each functional takes the same structure, which r²SCAN+rVV10 in our DFT code relaxed, mostly from a learned potential's proposal. Each element's binding energies are tied to one measured line, so the functionals' agreement on their size shows little, and it's their changes between members that test them. The runs have a frozen core, and on our test molecules r²SCAN's 2p shifts of Al, Si, P and S were on average 6 to 7% larger than all-electron PySCF's, by up to 0.6 eV, and some metals' were off by as large a share or more. A small shift whose initial- and final-state parts nearly cancel can be off by a larger one. A member with unlike atoms of an element gives the sort that its note names. Unless the quantity names an element, that atom can be of another element from one member to the next, as the one that binds comes first. Outside metals each face has its own zero, its vacuum level, so a change of binding energy between faces includes that of their potentials, and spectra wouldn't show it as it stands. Members can differ in their site and coverage, and their own records have the known errors."], "members": [{"member": "MgCp2", "note": "2p3/2 of Mg in MgCp2, bonded to 3 C, and to 3 O of the surface; counted from free MgCp2's Mg bonded to 10 C; its own record has a doubt; its sort is unchecked against measurements", "r²SCAN": -2.84, "HSE06": -2.77, "PBEsol": -2.86}, {"member": "Mg(EtCp)2", "note": "2p3/2 of Mg in Mg(EtCp)2, bonded to 2 C, and to 3 O of the surface; counted from free Mg(EtCp)2's Mg bonded to 10 C; its own record has a doubt; its sort is unchecked against measurements", "r²SCAN": -1.9, "HSE06": -1.82, "PBEsol": -1.95}], "agreement": {"margin": 0.1, "all methods": {"on_each_member's_sign": {"agree": 2, "disagree": 0}, "on_each_pair's_order": {"agree": 1, "disagree": 0}}, "HSE06 against r²SCAN": {"on_each_member's_sign": {"agree": 2, "disagree": 0}, "on_each_pair's_order": {"agree": 1, "disagree": 0}, "mean_difference": 0.075, "mean_absolute_difference_as_percent_of_the_mean_size": 3.2, "mean_absolute_difference_in_changes_between_members_as_percent_of_their_mean_size": 1.1}, "PBEsol against r²SCAN": {"on_each_member's_sign": {"agree": 2, "disagree": 0}, "on_each_pair's_order": {"agree": 1, "disagree": 0}, "mean_difference": -0.035, "mean_absolute_difference_as_percent_of_the_mean_size": 1.5, "mean_absolute_difference_in_changes_between_members_as_percent_of_their_mean_size": 3.2}}}, {"quantity": "C 1s binding energy from the clean face's vacuum level, in eV", "methods_and_checks": ["Plane-wave PAW DFT in VASP 6.6.1, as the difference of total energies with and without a core hole, corrected on a surface for the hole's periodic images. Each functional takes the same structure, which r²SCAN+rVV10 in our DFT code relaxed, mostly from a learned potential's proposal. Each element's binding energies are tied to one measured line, so the functionals' agreement on their size shows little, and it's their changes between members that test them. The runs have a frozen core, and on our test molecules r²SCAN's 2p shifts of Al, Si, P and S were on average 6 to 7% larger than all-electron PySCF's, by up to 0.6 eV, and some metals' were off by as large a share or more. A small shift whose initial- and final-state parts nearly cancel can be off by a larger one. A member with unlike atoms of an element gives the sort that its note names. Unless the quantity names an element, that atom can be of another element from one member to the next, as the one that binds comes first. Outside metals each face has its own zero, its vacuum level, so a change of binding energy between faces includes that of their potentials, and spectra wouldn't show it as it stands. Members can differ in their site and coverage, and their own records have the known errors."], "members": [{"member": "MgCp2", "note": "1s of C in MgCp2, bonded to H, 2 C and Mg; its own record has a doubt; its sort is unchecked against measurements", "r²SCAN": 286.79, "HSE06": 286.8, "PBEsol": 286.94}, {"member": "Mg(EtCp)2", "note": "1s of C in Mg(EtCp)2, bonded to H, 2 C and Mg; its own record has a doubt; its sort is unchecked against measurements", "r²SCAN": 287.13, "HSE06": 287.12, "PBEsol": 287.29}], "agreement": {"margin": 0.1, "all methods": {"on_each_member's_sign": {"agree": 2, "disagree": 0}, "on_each_pair's_order": {"agree": 1, "disagree": 0}}, "HSE06 against r²SCAN": {"on_each_member's_sign": {"agree": 2, "disagree": 0}, "on_each_pair's_order": {"agree": 1, "disagree": 0}, "mean_difference": 0.0, "mean_absolute_difference_as_percent_of_the_mean_size": 0.0, "mean_absolute_difference_in_changes_between_members_as_percent_of_their_mean_size": 5.9}, "PBEsol against r²SCAN": {"on_each_member's_sign": {"agree": 2, "disagree": 0}, "on_each_pair's_order": {"agree": 1, "disagree": 0}, "mean_difference": 0.155, "mean_absolute_difference_as_percent_of_the_mean_size": 0.1, "mean_absolute_difference_in_changes_between_members_as_percent_of_their_mean_size": 2.9}}}, {"quantity": "shift from the substrate's own line, of a surface atom that the species has changed, in eV", "methods_and_checks": ["Plane-wave PAW DFT in VASP 6.6.1, as the difference of total energies with and without a core hole, corrected on a surface for the hole's periodic images. Each functional takes the same structure, which r²SCAN+rVV10 in our DFT code relaxed, mostly from a learned potential's proposal. Each element's binding energies are tied to one measured line, so the functionals' agreement on their size shows little, and it's their changes between members that test them. The runs have a frozen core, and on our test molecules r²SCAN's 2p shifts of Al, Si, P and S were on average 6 to 7% larger than all-electron PySCF's, by up to 0.6 eV, and some metals' were off by as large a share or more. A small shift whose initial- and final-state parts nearly cancel can be off by a larger one. A member with unlike atoms of an element gives the sort that its note names. Unless the quantity names an element, that atom can be of another element from one member to the next, as the one that binds comes first. Outside metals each face has its own zero, its vacuum level, so a change of binding energy between faces includes that of their potentials, and spectra wouldn't show it as it stands. Members can differ in their site and coverage, and their own records have the known errors."], "members": [{"member": "MgCp2", "note": "1s of surface O bonded to H and 2 Al, and to Mg of the species; its own record has a doubt; its sort is unchecked against measurements", "r²SCAN": 1.59, "HSE06": 1.59, "PBEsol": 1.45}, {"member": "Mg(EtCp)2", "note": "1s of surface O bonded to H and 2 Al, and to Mg of the species; its own record has a doubt; its sort is unchecked against measurements", "r²SCAN": 1.68, "HSE06": 1.68, "PBEsol": 1.55}], "agreement": {"margin": 0.1, "all methods": {"on_each_member's_sign": {"agree": 2, "disagree": 0}, "on_each_pair's_order": {"agree": 0, "disagree": 0, "too_close_to_tell": 1}}, "HSE06 against r²SCAN": {"on_each_member's_sign": {"agree": 2, "disagree": 0}, "on_each_pair's_order": {"agree": 0, "disagree": 0, "too_close_to_tell": 1}, "mean_difference": 0.0, "mean_absolute_difference_as_percent_of_the_mean_size": 0.0, "mean_absolute_difference_in_changes_between_members_as_percent_of_their_mean_size": null}, "PBEsol against r²SCAN": {"on_each_member's_sign": {"agree": 2, "disagree": 0}, "on_each_pair's_order": {"agree": 0, "disagree": 0, "too_close_to_tell": 1}, "mean_difference": -0.135, "mean_absolute_difference_as_percent_of_the_mean_size": 8.3, "mean_absolute_difference_in_changes_between_members_as_percent_of_their_mean_size": null}}}]}